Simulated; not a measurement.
{"formula": "CaTiSiO5", "space_group": "C2/c", "property": "relaxed structure and ground state", "method": {"name": "r²SCAN", "program": "dft", "in_general": "The crystal is relaxed with density functional theory in a plane-wave PAW code, using r²SCAN, a meta-GGA functional, with spin. DFT starts from a learned potential's guess (PET-MAD or PET-OMat) where that lies near the starting structure, and from the starting structure too where the guess goes far. A few collinear magnetic orders are tried wherever a moment survives, and the relaxation keeps the starting symmetry unless such an order lowers it. All this is at 0 K, for perfectly ordered crystals, without zero-point energy, spin–orbit coupling, a Hubbard U or long-range dispersion forces."}, "structure": {"cell": {"a": 6.574, "b": 8.697, "c": 7.038, "beta": 113.81}, "sites": [["Ca", "4e", 0, 0.3296, 0.25], ["Ti", "4a", 0, 0, 0], ["Si", "4e", 0, 0.681, 0.25], ["O", "4e", 0, 0.0702, 0.25], ["O", "8f", 0.1013, 0.2125, 0.6169], ["O", "8f", 0.1853, 0.4352, 0.9102]], "relaxed_in": "r²SCAN", "starting_structure": "a calculated one from the Materials Project", "before_relaxation": {"space_group": "C2/c", "cell": {"a": 6.637, "b": 8.791, "c": 7.118, "beta": 113.81}, "sites": [["Ca", "4e", 0, 0.3293, 0.25], ["Ti", "4a", 0, 0, 0], ["Si", "4e", 0, 0.6809, 0.25], ["O", "4e", 0, 0.0692, 0.25], ["O", "8f", 0.1004, 0.2129, 0.6161], ["O", "8f", 0.1856, 0.4358, 0.9088]]}}, "values": {"volume_Å3_per_atom": 11.51, "density_g_per_cm3": 3.54, "formation_energy_eV_per_atom": -3.323, "cohesive_energy_eV_per_atom": 6.53, "band_gap_eV": 3.47, "least_direct_gap_eV": 3.57, "magnetic_order": "none"}, "measured": ["Measured at 298 K, in space group P2_1/c: a = 6.562 Å, b = 8.714 Å, c = 7.068 Å and β = 113.82° (Taylor and Brown, American Mineralogist 61, 435, 1976; COD 9000509). The relaxed volume is 0.4% smaller. The relaxed crystal is more symmetric than the measured one: its cell's shape differs by strains of up to 0.4%, and its atoms are displaced by up to 0.10 Å. The measured crystal has twice as many atoms in its primitive cell."], "notes_on_the_results": {"notes": ["Relaxed CaTiSiO₅: space group C2/c, 16 atoms in the primitive cell, 11.51 Å³ per atom, 3.54 g/cm³", "Neighbours: Ca has 9 O (7 at 2.26 to 2.60 and 2 at 3.22 Å) and 1 Si at 3.06 Å [2 more O at 3.57 Å]. Ti has 6 O (2 at 1.86, 2 at 1.99 and 2 at 2.02 Å) [TiO₆ octahedron]. Si has 4 O (2 at 1.63 and 2 at 1.64 Å) [SiO₄ tetrahedron, angles 104 to 112°]. O1 has 2 Ti at 1.86 Å (142° apart) and 1 Ca at 2.26 Å. O2 has 1 Si at 1.64 Å, 1 Ti at 2.02 Å (Si–O–Ti 127°) and 2 Ca at 2.43 and 2.60 Å. O3 has 1 Si at 1.63 Å, 1 Ti at 1.99 Å (Si–O–Ti 142°) and 2 Ca at 2.41 and 3.22 Å. The shortest Ti–Si distance is 3.29 Å, Ca–Ti 3.36 Å, Ti–Ti 3.52 Å, Si–Si 3.91 Å and Ca–Ca 3.97 Å.", "Formation energy: −3.323 eV per atom, from fcc Ca (space group Fm-3m), ω-Ti (space group P6/mmm, lower in r²SCAN than its usual form), Si (space group Fd-3m) and O₂ molecules.", "Magnetism: no moments survive from a start with parallel spins.", "Band gap (r²SCAN): 3.47 eV, indirect, from a point near k = (0.38, 0, −0.23) to Γ. The least direct gap is 3.57 eV, at a point near k = (0, 0.23, 0). Here k is in the reciprocal axes of the conventional cell."]}, "run_times": {"this_calculation": ["The learned potential PET-MAD, first guess at the structure, which DFT may not use (16 atoms): 13 s on 4 vCPUs (AMD EPYC).", "r²SCAN single point (16 atoms, 48 k-points, spin-polarised): 40 s on 4 vCPUs (Intel Xeon).", "r²SCAN single point (16 atoms, 245 k-points): 6 s on 16 vCPUs (AMD EPYC).", "r²SCAN relaxation (16 atoms, 48 k-points, 5 steps): 7 s on 16 vCPUs (AMD EPYC).", "r²SCAN single point with band energies (16 atoms, 48 k-points, bands at 109 k-points): 7 s on 16 vCPUs (AMD EPYC).", "r²SCAN single point with band energies, 2 runs (16 atoms, 48 k-points): 27 s (bands at 10 k-points) and 39 s (bands at 34 k-points) on 4 vCPUs (Intel Xeon).", "Together these used 13 vCPU-minutes."]}}